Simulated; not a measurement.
{"formula": "InGeWO6", "space_group": "P4_2nm", "property": "band gap and magnetic moments under pressure", "method": {"name": "r²SCAN+U (U = 3 eV on W), from cells of slightly less and more volume with the shape and atoms relaxed, at 0 K", "program": "dft", "known_error": "In our tests of r²SCAN on nine mostly stiff crystals without moments, the gap's dE/d ln V was on average 1.0 eV from the measured one and its dE/dP 7 meV per GPa, though a soft crystal's error per GPa can be many times that, and those tests say nothing of a magnet's slopes."}, "notes": ["The slopes leave out spin–orbit coupling, which can change them.", "The remaining notes are on the crystal's structure and ground state.", "The gap in r²SCAN+U may be too narrow, but a U on Mo or W can also open a gap in a crystal that is really a metal.", "The magnetic orders were compared without spin–orbit coupling, which is strong on W, and can change which is lowest.", "r²SCAN+U can choose the wrong magnetic order, or give one to a crystal that really has none.", "A U can give moments to a compound with one d electron that really has none, as it does the metal SrVO₃, and VO₂, whose ions really pair."], "caution": "Some of these results are doubtful; see the notes after them.", "structure": {"cell": {"a": 4.609, "c": 9.372}, "sites": [["In", "2a", 0, 0, 0], ["Ge", "2a", 0, 0, 0.3343], ["W", "2a", 0, 0, 0.6657], ["O", "4c", 0.1799, 0.1799, 0.4962], ["O", "4c", 0.2047, 0.2047, 0.1841], ["O", "4c", 0.2117, 0.2117, 0.825]], "relaxed_in": "r²SCAN+U (U = 3 eV on W)", "starting_structure": "a calculated one from the Alexandria database"}, "values": {"gap_slope_with_pressure_meV_per_GPa": 4.7, "gap_slope_with_log_volume_eV": -1.09, "least_direct_gap_slope_with_log_volume_eV": -0.9, "log_moment_slope_with_log_volume": 0.29, "hydrostatic_bulk_modulus_GPa": 235}, "ground_state": {"method": "r²SCAN+U", "program": "dft", "energy_above_hull_meV_per_atom": 35, "band_gap_eV": 2.38, "band_gap_with_spin_orbit_eV": 2.35, "magnetic_order": "antiferromagnetic"}, "notes_on_the_results": {"notes": ["With 2% less and more volume (steps of 0.02 in ln V), and the shape and atoms relaxed, in the same magnetic order, the pressure changes by +4.92 and −4.47 GPa, which is a bulk modulus of 235 GPa. Each 1% of volume changes a by 0.38% and c by 0.24%.", "The r²SCAN+U gap changes by +21 meV when squeezed and by −22 meV when stretched, so dE/d ln V is −1.09 eV and dE/dP is 4.7 meV per GPa.", "The least direct gap changes by +18 meV when squeezed and by −18 meV when stretched, so its dE/d ln V is −0.90 eV and its dE/dP is 3.8 meV per GPa.", "The integral of the spin density's size, which is 0.12 μB per atom, changes by −0.57% when squeezed and by +0.59% when stretched, so d ln m/d ln V is 0.29.", "A slope of under 1 eV in the volume is within the method's error, so even its sign is unsure."]}, "run_times": {"this_property": ["r²SCAN+U relaxation in a fixed cell, 5 runs (18 atoms, 192 k-points, spin-polarised): from 25 s (2 steps) to 58 s (5 steps) on 16 vCPUs (AMD EPYC), summing to 3.4 min.", "r²SCAN+U single point with band energies, 3 runs (18 atoms, 192 k-points, bands at 48 k-points, spin-polarised): 23 to 27 s each on 16 vCPUs (AMD EPYC), summing to 75 s.", "Together these used 74 vCPU-minutes."]}}